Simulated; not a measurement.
{"formula": "SrAgCrSe3", "space_group": "P2_1/m", "property": "band gap", "method": {"name": "HSE06, without phonons or spin–orbit coupling", "program": "dft", "known_error": "In our tests on 44 magnetic insulators of 3d metals, HSE06 missed the measured gap, mostly an edge of absorption, by 0.7 eV on average, and was usually too wide."}, "notes": ["The least direct gap is taken within one spin.", "HSE06's band edges were sought on its k-mesh, at points where the ground state's bands lie at or near their edges, and where its own levels pointed to a narrower gap. So a place that symmetry doesn't fix is usually taken from those bands, and is only rough.", "HSE06 can open a false gap in a magnetic chalcogenide, pnictide or intermetallic compound of V, Cr, Fe, Co or Ni that is really a metal, or make a real gap far too wide: in one of our tests three times the measured one.", "Coordinates of k are in the reciprocal axes of the conventional cell.", "The remaining notes are on the crystal's structure and ground state.", "r²SCAN can choose the wrong magnetic order, or give one to a crystal that really has none."], "caution": "The crystal's structure or ground state is in some doubt; see the notes after the results.", "structure": {"cell": {"a": 7.674, "b": 3.991, "c": 9.308, "beta": 107.11}, "sites": [["Ag", "2e", 0.089, 0.25, 0.0967], ["Sr", "2e", 0.2301, 0.25, 0.7726], ["Cr", "2e", 0.6736, 0.25, 0.6487], ["Se", "2e", 0.1087, 0.25, 0.3789], ["Se", "2e", 0.5493, 0.25, 0.3678], ["Se", "2e", 0.7037, 0.25, 0.9499]], "relaxed_in": "r²SCAN", "starting_structure": "a calculated one from the Open Quantum Materials Database"}, "values": {"band_gap_eV": 0.89, "gap_type": "indirect", "valence_top_at": "Γ", "conduction_bottom_at": "near k = (0.49, 0.29, 0.03)", "least_direct_gap_eV": 1.01, "least_direct_gap_at": "Γ"}, "ground_state": {"method": "r²SCAN", "program": "dft", "energy_above_hull_meV_per_atom": 78, "band_gap_eV": 0.43, "magnetic_order": "ferromagnetic", "kind_of_order_is_decided_in_this_method": false}, "notes_on_the_results": {"notes": ["Both edges belong to the majority spin.", "The remaining notes are on the crystal's structure and ground state.", "The magnetic order is undecided, since the lowest states are too close to rank with confidence.", "The gap depends on the order: in r²SCAN and on the same k-points, another state, with opposed spins and no net moment, has a gap that is 0.10 eV wider."]}, "run_times": {"this_property": ["HSE06 single point with band energies, 2 runs (12 atoms, 30 k-points, bands at 9 k-points, spin-polarised): 49 to 62 s each on 16 vCPUs (AMD EPYC).", "PBEsol+U single point, 6 runs (12 atoms, 12 k-points, spin-polarised): 9 to 17 s each on 4 vCPUs (AMD EPYC), summing to 84 s.", "PBEsol+U search for the lowest filling of the orbitals (12 atoms, 12 k-points, spin-polarised, light settings): 8 s on 4 vCPUs (AMD EPYC).", "Together these used 36 vCPU-minutes."]}}